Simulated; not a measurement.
{"formula": "Sc7Zr3", "space_group": "C2/m", "property": "plasma frequency and Fermi velocity", "method": {"name": "r²SCAN", "program": "The DFT code and BoltzTraP2 26.3.1", "known_error": "In our tests on 28 metals, its plasma frequencies missed the measured ones by 13% in the median and were mostly too high, most of all in the magnets Fe and FeSn, at 1.7 and 2.6 times the measured."}, "notes": ["BoltzTraP2 interpolated the bands from 1796 irreducible k-points. The sums over the Fermi surface are at 300 K, without spin–orbit coupling. The plasma frequency is Drude's, unscreened. All electrons are taken to have one mean free path λ, which isn't calculated. Correlations that make electrons heavier are left out.", "These are the figures of the magnetic order that is given, and can change much with that order."], "caution": "The crystal's structure or ground state is in some doubt; see the notes after the results.", "values": {"plasma_frequency_eV": 1.91, "rms_fermi_velocity_1e5_m_per_s": 1.73, "resistivity_times_mean_free_path_1e-16_ohm_m2": 26.2, "lowest_plasma_frequency_eV": 1.52, "highest_plasma_frequency_eV": 2.16, "resistivity_times_mean_free_path_along_best_axis_1e-16_ohm_m2": 20.1, "resistivity_times_mean_free_path_along_worst_axis_1e-16_ohm_m2": 38.1}, "structure": {"cell": {"a": 16.599, "b": 4.558, "c": 6.527, "beta": 101.74}, "sites": [["Sc", "2a", 0, 0, 0], ["Sc", "4i", 0.1985, 0, 0.6069], ["Sc", "4i", 0.3987, 0, 0.1999], ["Sc", "4i", 0.4004, 0, 0.6971], ["Zr", "2c", 0, 0, 0.5], ["Zr", "4i", 0.2036, 0, 0.0917]], "relaxed_in": "r²SCAN", "starting_structure": "a calculated one from the Alexandria database"}, "ground_state": {"method": "r²SCAN", "program": "dft", "energy_above_hull_meV_per_atom": 74, "magnetic_order": "antiferromagnetic", "kind_of_order_is_decided_in_this_method": false}, "notes_on_the_results": {"notes": ["The plasma frequency is 2.16 eV along b, 1.99 at 19° from c and 1.52 at 19° from the normal to the bc plane, with a root mean square of 1.91. On their own k-mesh, these sums have 1.12 states per eV and atom at the Fermi level.", "The resistivity times λ is 20.1 × 10⁻¹⁶ Ω m² along b, 25.9 at 18° from c and 38.1 at 18° from the normal to the bc plane, with a harmonic mean of 26.2.", "The remaining notes are on the crystal's structure and ground state.", "The magnetic order is undecided, since the lowest states are too close to rank with confidence. DFT often gives a metal weak moments that the real one lacks, so this one's may not be real."]}, "run_times": {"this_property": ["r²SCAN single point with band energies, 9 runs (10 atoms, 405 k-points, spin-polarised): from 99 s (bands at 667 k-points) to 2.6 min (bands at 320 k-points) on 16 vCPUs (AMD EPYC), summing to 19 min.", "BoltzTraP2, band interpolation and Boltzmann transport, 4 runs (10 atoms, 24 bands): from 6 s (95 irreducible k-points) to 19 s (1,796 irreducible k-points) on 4 vCPUs (AMD EPYC), summing to 38 s.", "Together these used 5.1 vCPU-hours."]}}